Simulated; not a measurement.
{"formula": "MgMnCr2Se6", "space_group": "R3", "property": "magnetic ground state among collinear orders", "method": {"name": "r²SCAN", "program": "dft", "known_error": "On metals of V to Ni other than oxides and halides in our tests, it told rightly whether a magnet has a net moment or is an antiferromagnet in 82 of 96, made strong magnets' net moments 14% too large on average, and gave moments to 13 of 22 that have no magnetic order. Its competing phases and elements may have used any of our builds. Put on one zero, their energies agreed within 0.13 meV per atom in nine of ten, but about one magnetic run in fifty ended in another state."}, "notes": ["The moments are spins alone, and a site's is that within a sphere whose radius is about 0.4 of its atom's shortest bond.", "A label such as Cr1 counts that element's sites, in the structure's order.", "The polarisation is averaged over about 0.1 eV.", "r²SCAN can give a metal moments that are too large, or that the real one lacks, and can choose the wrong order."], "caution": "Some of these results are doubtful; see the notes after them.", "values": {"magnetic_order": "ferromagnetic", "kind_of_order_is_decided_in_this_method": true, "net_moment_μB_per_formula_unit": 9.0, "magnetisation_T": 0.51, "site_moments_μB": {"Mn": 3.47, "Cr1": 2.97, "Cr2": 2.89, "Se1": -0.14, "Se2": -0.15}, "spin_polarisation_at_fermi_level_percent": 99, "whole_band_gap_of_the_insulating_spin_eV": 1.24, "list_of_orders": [{"order": "parallel spins", "energy_meV_per_magnetic_atom": 0}, {"order": "spins opposed in none of the Cr1–Mn pairs at 3.27 Å, 1/3 of the Cr2–Mn pairs at 3.73 Å, 1/3 of the Cr1–Mn pairs at 4.47 Å, 1/3 of the Cr1–Cr2 pairs at 4.64 Å and 1/3 at 4.76 Å", "energy_meV_per_magnetic_atom": 45}, {"order": "spins opposed in none of the Cr1–Mn pairs at 3.27 Å, 1/3 of the Cr2–Mn pairs at 3.73 Å, 2/3 of the Cr1–Mn pairs at 4.47 Å, 1/3 of the Cr1–Cr2 pairs at 4.64 Å and 1/3 at 4.76 Å", "energy_meV_per_magnetic_atom": 53}, {"order": "spins opposed in all of the Cr1–Mn pairs at 3.27 Å, none of the Cr2–Mn pairs at 3.73 Å, none of the Cr1–Mn pairs at 4.47 Å, none of the Cr1–Cr2 pairs at 4.64 Å and all at 4.76 Å", "energy_meV_per_magnetic_atom": 59}, {"order": "Cr opposed to Mn (spins opposed in all of the Cr1–Mn pairs at 3.27 Å, all of the Cr2–Mn pairs at 3.73 Å, all of the Cr1–Mn pairs at 4.47 Å, none of the Cr1–Cr2 pairs at 4.64 Å and none at 4.76 Å)", "energy_meV_per_magnetic_atom": 99}]}, "structure": {"cell": {"a": 6.44, "c": 17.253}, "sites": [["Mg", "3a", 0, 0, 0], ["Mn", "3a", 0, 0, 0.4903], ["Cr", "3a", 0, 0, 0.3007], ["Cr", "3a", 0, 0, 0.8065], ["Se", "9b", 0.0178, 0.6706, 0.5628], ["Se", "9b", 0.0213, 0.3743, 0.0656]], "relaxed_in": "r²SCAN", "starting_structure": "a calculated one from the Alexandria database"}, "ground_state": {"method": "r²SCAN", "program": "dft", "energy_above_hull_meV_per_atom": 88}, "notes_on_the_results": {"notes": ["By their coarse meshes of k-points, the list's energies can be several meV off.", "This is the lowest state found from 17 collinear starts. The list's distances and energies, per Mn or Cr atom, are from rougher runs with fewer k-points, on the structure relaxed from parallel spins. With the two compared states relaxed and with the full k-points, the best other state of short period (spins opposed in none of the Cr1–Mn pairs at 3.27 Å, 1/3 of Cr2–Mn at 3.73 Å, 2/3 of Cr1–Mn at 4.47 Å, 1/3 of Cr1–Cr2 at 4.64 Å and 1/3 at 4.76 Å) lies 51 meV per Mn or Cr atom higher. An order that turns over less often, as with two layers up and two down, or unevenly, as with one spin in four, lies closer to parallel spins, at +45 meV per Mn or Cr atom in the rougher runs, but isn't counted as the best other state. The list leaves out further states, from +54 up.", "It is a half-metal, with its gap in the minority spin.", "The ground state's bands, in r²SCAN, touch or overlap only slightly, and that functional can close a real gap."]}}